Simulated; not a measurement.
{"formula": "Nb4GaSnC2", "space_group": "P-6m2", "property": "orbital make-up of the electronic states", "method": {"name": "r²SCAN, with Löwdin's projections of the states", "program": "our DFT code", "known_error": "In our tests on 61 crystals, our DFT code and VASP agreed within 0.05 eV on a centre and 1 point on a share nine times in ten, but another choice of orbitals often changes a share by 10 to 60% of itself, and typically moves a centre by 0.1 eV, or by 0.3 for an early metal's d and 0.7 for a metal's p."}, "notes": ["Our DFT code projects the states on free atoms' orbitals, made orthogonal by Löwdin's method, and our own script averages over energy, so counts and shares are approximate.", "A shell's centre is the mean energy of the middle 80% of its filled states, over all its element's atoms, and its marks are the means around their 10% and 90% points. Its count includes its share of the bonds, so a formally empty shell has one too.", "Energies are from the Fermi level, and states are counted down to −17 eV. A shell may have gaps between its marks, so its centre is a mean and needn't be a level. Weight in a distant band can pull a mark far out, and the centre too.", "Densities of states are of both spins, and are converged to about 5%, except beside narrow peaks and in dips. Those at the Fermi level are averaged over about 0.1 eV, so beside a steep edge they take in its tail.", "The rest of the states lies in shells that aren't named, such as most elements' outer s, or in no orbital, as between the atoms. Most metals' empty p shells aren't projected on, so their neighbours' counts and shares take in part of that weight.", "These states are calculated without spin–orbit coupling, which would split Sn 5p."], "structure": {"cell": {"a": 3.198, "c": 13.68}, "sites": [["Nb", "2g", 0, 0, 0.3294], ["Nb", "2h", "1/3", "2/3", 0.1561], ["Ga", "1a", 0, 0, 0], ["Sn", "1d", "1/3", "2/3", 0.5], ["C", "2i", "2/3", "1/3", 0.2426]], "relaxed_in": "r²SCAN", "starting_structure": "a calculated one from the Open Quantum Materials Database"}, "values": {"filled_shells": {"Nb 4d": {"electrons_per_atom": 4.1, "centre_eV": -3.24, "lower_mark_eV": null, "upper_mark_eV": -0.6}, "Ga 4s": {"electrons_per_atom": 1.1, "centre_eV": -6.41, "lower_mark_eV": -8.6, "upper_mark_eV": -3.6}, "Ga 4p": {"electrons_per_atom": 2.1, "centre_eV": -2.82, "lower_mark_eV": -7.0, "upper_mark_eV": -1.2}, "Sn 5s": {"electrons_per_atom": 1.3, "centre_eV": -8.12, "lower_mark_eV": -10.8, "upper_mark_eV": -3.7}, "Sn 5p": {"electrons_per_atom": 2.7, "centre_eV": -3.89, "lower_mark_eV": null, "upper_mark_eV": -1.5}, "C 2p": {"electrons_per_atom": 3.1, "centre_eV": -4.73, "lower_mark_eV": -6.0, "upper_mark_eV": -3.3}}, "states_at_the_fermi_level_per_eV_per_atom": 0.45, "mean_states_per_eV_per_atom_in_ranges_from_the_fermi_level": {"−1.5 to 0 eV": 0.38, "−0.3 to 0 eV": 0.48, "0 to 0.3 eV": 0.41, "0 to 1.5 eV": 0.53}, "shares_at_the_fermi_level_percent": {"Nb 4d": 78, "Sn 5p": 6, "C 2p": 5, "Ga 4p": 4, "Sn 5s": 3, "Ga 4s": 1, "the rest": 3}, "states_at_the_fermi_level_per_eV_per_atom_of_its_element": {"Nb 4d": 0.69, "Ga 4s": 0.026, "Ga 4p": 0.16, "Sn 5s": 0.096, "Sn 5p": 0.22, "C 2p": 0.095}}, "ground_state": {"method": "r²SCAN", "program": "our DFT code", "energy_above_hull_meV_per_atom": 9, "magnetic_order": "none"}, "notes_on_the_results": {"notes": ["Part of Nb 4d lies far down, among the s bands, which pull its lower mark down to −7.8 eV, so that isn't given as a value.", "Part of Sn 5p lies far down, among the s bands, which pull its lower mark down to −8.3 eV, so that isn't given as a value.", "Within 1.5 eV of the Fermi level the density of states, per eV and atom and averaged over about 0.1 eV, is highest (0.75) at +0.80 eV. Within 1.5 eV of the Fermi level it is lowest (0.25) at −1.40 eV."]}, "run_times": {"this_property": ["Our DFT code, r²SCAN single point with density of states (8 atoms, 507 k-points, 2,880-point k-mesh for the density of states): 47 s on 4 vCPUs (AMD EPYC)."]}}